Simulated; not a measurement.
{"formula": "Mn3CrTe4", "space_group": "P-3m1", "property": "Bader charges", "method": {"name": "r²SCAN, with Bader's analysis of the density", "program": "our DFT code", "known_error": "In our tests on over 100 crystals, our DFT code's and VASP's mean charges of an element differed by 0.01 e in the median, and by about 0.3 e at most, in perchlorates, where our DFT code's match a calculation with all the electrons."}, "notes": ["A Bader charge is not an oxidation state: in a salt it's usually smaller, and in an alloy it also counts how the atoms share the space.", "Our own script averages the atoms' charges, and gives any maximum of the density on a bond between two like atoms of a non-metal or metalloid to those atoms.", "Electrons between the atoms, as in an electride, count as an atom's unless the density has a maximum there.", "The values leave out spin–orbit coupling.", "The remaining notes are on the crystal's structure and ground state.", "r²SCAN can give a metal moments that are too large, or that the real one lacks, and can choose the wrong order.", "r²SCAN's large moments on Mn made several metals' volumes over 5% too large in our tests.", "r²SCAN puts the magnetic metals Cr, Fe and Co too low in energy beside many of their compounds, so this crystal's energy above the hull may be too high."], "structure": {"cell": {"a": 4.117, "c": 13.09}, "sites": [["Mn", "1a", 0, 0, 0], ["Mn", "2c", 0, 0, 0.2528], ["Cr", "1b", 0, 0, 0.5], ["Te", "2d", "1/3", "2/3", 0.1263], ["Te", "2d", "1/3", "2/3", 0.6207]], "relaxed_in": "r²SCAN", "starting_structure": "a calculated one from the Materials Project"}, "values": {"mean_charges_e": {"Mn": 0.99, "Cr": 0.95, "Te": -0.98}, "mean_basin_volumes_Å3": {"Mn": 13.6, "Cr": 13.3, "Te": 34.5}}, "ground_state": {"method": "r²SCAN", "program": "our DFT code", "energy_above_hull_meV_per_atom": 77, "magnetic_order": "ferrimagnetic"}, "run_times": {"this_property": ["Our DFT code, r²SCAN single point with Bader charges (8 atoms, 576 k-points, spin-polarised): 25 s on 16 vCPUs (Intel Xeon)."]}}